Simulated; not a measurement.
{"formula": "KCaAsO4·8H2O", "space_group": "Amm2", "property": "effective masses", "method": {"name": "r²SCAN+rVV10 without spin–orbit coupling or phonons, as the bare bands' conductivity masses, averaged over each edge's carriers at 300 K", "program": "The DFT code and BoltzTraP2 26.3.1", "known_error": "We have no test on bands as narrow as its holes', whose masses depend strongly on the functional, and whose real carriers often hop as small polarons, while in our tests the electrons' masses of 12 semiconductors were 8% off HSE06's."}, "notes": ["The layers lie in the bc plane.", "A carrier's mass is the harmonic mean over directions.", "The distance to the next band is the least at one k-point, among the states within 0.1 eV of the edge.", "A density-of-states mass gives the effective density of states at 300 K, and can lie under the conductivity mass where a band isn't parabolic.", "Coordinates of k are in the reciprocal axes of the conventional cell.", "The remaining notes are on the crystal's structure and ground state.", "The gap in r²SCAN+rVV10 is typically 20 to 30% too narrow, by our tests."], "structure": {"cell": {"a": 7.055, "b": 7.052, "c": 11.568}, "sites": [["K", "2a", 0, 0, -0.0012], ["Ca", "2a", 0, 0, 0.3077], ["H", "8f", 0.1111, 0.1477, 0.6587], ["H", "8f", 0.2709, 0.1506, 0.482], ["H", "8f", 0.3243, 0.2456, 0.8653], ["H", "8f", 0.3564, 0.1103, 0.2013], ["As", "2b", 0.5, 0, 0.6837], ["O", "4c", 0.2786, 0, 0.1811], ["O", "4c", 0.3005, 0, 0.6021], ["O", "4d", 0, 0.2225, 0.6812], ["O", "4e", 0.5, 0.2009, 0.7642], ["O", "8f", 0.2169, 0.2131, 0.4136]], "relaxed_in": "r²SCAN+rVV10", "starting_structure": "a calculated one from the Materials Project"}, "values": {"electron_mass_mₑ": 0.56, "electron_masses_by_direction_mₑ": {"along c": 0.55, "along b": 0.55, "along a": 0.57}, "electron_mass_within_layers_mₑ": 0.55, "electron_density_of_states_mass_mₑ": 0.55, "effective_density_of_conduction_states_at_300_K_per_cm3": 1e+19, "conduction_bottom_at": "Γ", "distance_to_the_next_conduction_band_eV": 2.58, "hole_mass_mₑ": 9.9, "hole_masses_by_direction_mₑ": {"along c": 5.0, "along b": 13, "along a": 34}, "hole_mass_within_layers_mₑ": 7.3, "hole_density_of_states_mass_mₑ": 8.5, "effective_density_of_valence_states_at_300_K_per_cm3": 6.2e+20, "valence_top_at": "zone-boundary point k = (0, 0, 1)", "distance_to_the_next_valence_band_eV": 0.02}, "ground_state": {"method": "r²SCAN+rVV10", "program": "dft", "energy_above_hull_meV_per_atom": 0, "magnetic_order": "none"}, "run_times": {"this_property": ["r²SCAN+rVV10 single point with band energies, 5 runs (31 atoms, 36 k-points): from 14 s (bands at 39 k-points) to 53 s (bands at 320 k-points) on 16 vCPUs (Intel Xeon), summing to 2.7 min.", "BoltzTraP2, band interpolation and Boltzmann transport (31 atoms, 4 bands, 259 irreducible k-points): 3 s on 4 vCPUs (AMD EPYC).", "Together these used 43 vCPU-minutes."]}}